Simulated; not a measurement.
{"series": "Capture at the (+3/+2) level of Ti_Si in 4H-SiC, alone and with a neighbouring defect", "what_changes": "the neighbour", "about": "These values are gathered from the members' own records, and the series may have further members that aren't given here. A pair of members is compared in the methods that have both. The methods disagree on it if two put it in opposite orders, each by more than any stated margin, and it's otherwise too close to tell if one is within that margin. Signs are counted likewise. A percentage is null where the mean size is within the margin. Agreement between methods doesn't show that they're right.", "quantities": [{"quantity": "the level above the valence band, in eV", "methods_and_checks": ["DFT, in supercells of 120 to 224 sites, with the screened hybrid HSE06, r²SCAN with 1/ε∞ of exact exchange (DD-r²SCAN), the middle-range hybrid HISS and plain r²SCAN. Each has its own band edges and its own curves, along the line between the two charges' minima. A small v is a vacancy. HSE06's levels passed their lab check, missing 55 measured ones, mostly in Si, Ge and GaN, by 0.13 eV on average (10% of the gap), while HISS's and r²SCAN's failed it. HSE06's differences within a host missed by 0.14 eV, nearly their own mean size, its only three in oxides were about 0.4 eV too shallow, and no gate oxide or silicon nitride was checked."], "members": [{"member": "F_C–Ti_Si", "note": "It lies on the hexagonal site of C and the quasi-cubic site of Si. +2 is never the stable charge. Its own record has further notes.", "HSE06": 1.06, "DD-r²SCAN": 1.12, "r²SCAN": 0.6}, {"member": "Cl_C–Ti_Si", "note": "It lies on the quasi-cubic site of C and the quasi-cubic site of Si.", "HSE06": 1.59, "DD-r²SCAN": 1.71, "HISS": 1.65, "r²SCAN": 1.31}], "agreement": {"margin": 0.03, "all methods": {"on_each_member's_sign": {"agree": 2, "disagree": 0}, "on_each_pair's_order": {"agree": 1, "disagree": 0}}, "DD-r²SCAN against HSE06": {"on_each_member's_sign": {"agree": 2, "disagree": 0}, "on_each_pair's_order": {"agree": 1, "disagree": 0}, "mean_difference": 0.09, "mean_absolute_difference_as_percent_of_the_mean_size": 6.8, "mean_absolute_difference_in_changes_between_members_as_percent_of_their_mean_size": 11.3}, "r²SCAN against HSE06": {"on_each_member's_sign": {"agree": 2, "disagree": 0}, "on_each_pair's_order": {"agree": 1, "disagree": 0}, "mean_difference": -0.37, "mean_absolute_difference_as_percent_of_the_mean_size": 27.9, "mean_absolute_difference_in_changes_between_members_as_percent_of_their_mean_size": 34.0}}}, {"quantity": "the mean of the two charges' relaxation energies, in eV", "methods_and_checks": ["DFT, in supercells of 120 to 224 sites, with the screened hybrid HSE06, r²SCAN with 1/ε∞ of exact exchange (DD-r²SCAN), the middle-range hybrid HISS and plain r²SCAN. Each has its own band edges and its own curves, along the line between the two charges' minima. A small v is a vacancy. These missed their lab check: 20 in HSE06, mostly in GaN, were too large by 0.17 eV on average (53% of their mean), as an offset and not a factor, though changes within a host were good to 28%."], "members": [{"member": "F_C–Ti_Si", "note": "It lies on the hexagonal site of C and the quasi-cubic site of Si. +2 is never the stable charge. Its own record has further notes.", "HSE06": 0.78, "r²SCAN": 0.78}, {"member": "Cl_C–Ti_Si", "note": "It lies on the quasi-cubic site of C and the quasi-cubic site of Si.", "HSE06": 0.5, "DD-r²SCAN": 0.5, "r²SCAN": 0.41}]}, {"quantity": "the classical barrier to capturing a hole, in eV, where the level is in the gap and the curves give one under 2.5", "methods_and_checks": ["DFT, in supercells of 120 to 224 sites, with the screened hybrid HSE06, r²SCAN with 1/ε∞ of exact exchange (DD-r²SCAN), the middle-range hybrid HISS and plain r²SCAN. Each has its own band edges and its own curves, along the line between the two charges' minima. A small v is a vacancy. These missed their lab check: half of 16 in HSE06 were 0.12 to 2.3 eV where the measured activation energy is under 0.09, so a high one doesn't show that the real capture is slow."], "members": [{"member": "F_C–Ti_Si", "note": "It lies on the hexagonal site of C and the quasi-cubic site of Si. +2 is never the stable charge. Its own record has further notes.", "HSE06": 0.0, "DD-r²SCAN": 0.0, "r²SCAN": 0.03}, {"member": "Cl_C–Ti_Si", "note": "It lies on the quasi-cubic site of C and the quasi-cubic site of Si."}]}]}